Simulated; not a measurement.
{"formula": "PbO", "space_group": "Pbcm", "property": "Bader charges", "method": {"name": "r²SCAN+rVV10, with Bader's analysis of the density", "program": "our DFT code", "known_error": "In our tests on over 100 crystals, our DFT code's and VASP's mean charges of an element differed by 0.01 e in the median, and by about 0.3 e at most, in perchlorates, where our DFT code's match a calculation with all the electrons."}, "notes": ["A Bader charge is not an oxidation state: in a salt it's usually smaller, and in an alloy it also counts how the atoms share the space.", "Our own script averages the atoms' charges, and gives any maximum of the density on a bond between two like atoms of a non-metal or metalloid to those atoms.", "The values leave out spin–orbit coupling.", "The remaining notes are on the crystal's structure and ground state.", "The gap in r²SCAN+rVV10 is typically 20 to 30% too narrow, by our tests.", "With spin–orbit coupling a gap in r²SCAN+rVV10 is usually too narrow, so it needn't be nearer the real one than the gap without."], "values": {"mean_charges_e": {"Pb": 1.24, "O": -1.24}, "mean_basin_volumes_Å3": {"Pb": 24.8, "O": 13.6}}, "structure": {"cell": {"a": 5.93, "b": 5.508, "c": 4.706}, "sites": [["Pb", "4d", 0.2298, 0.0109, 0.25], ["O", "4d", 0.133, 0.407, 0.25]], "relaxed_in": "r²SCAN+rVV10", "starting_structure": "a measured one from the Crystallography Open Database"}, "ground_state": {"method": "r²SCAN+rVV10", "program": "our DFT code", "energy_above_hull_meV_per_atom": 0, "magnetic_order": "none"}, "run_times": {"this_property": ["Our DFT code, r²SCAN+rVV10 single point with Bader charges (8 atoms, 240 k-points): 19 s on 4 vCPUs (AMD EPYC)."]}}